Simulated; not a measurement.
{"formula": "TlFe2Cl6", "space_group": "C2", "property": "Bader charges", "method": {"name": "r²SCAN+U+rVV10 (U = 2.5 eV on Fe), with Bader's analysis of the density", "program": "our DFT code", "known_error": "In our tests on over 100 crystals, our DFT code's and VASP's mean charges of an element differed by 0.01 e in the median, and by about 0.3 e at most, in perchlorates, where our DFT code's match a calculation with all the electrons."}, "notes": ["Sites are numbered by element in the order of the structure's list, and are given only where an element's atoms differ by 0.05 e or more.", "A Bader charge is not an oxidation state: in a salt it's usually smaller, and in an alloy it also counts how the atoms share the space.", "Our own script averages the atoms' charges, and gives any maximum of the density on a bond between two like atoms of a non-metal or metalloid to those atoms.", "The values leave out spin–orbit coupling.", "The remaining notes are on the crystal's structure and ground state.", "In our tests on five chlorides and bromides, the gap in r²SCAN with a U was up to 1.5 eV too narrow.", "r²SCAN+U+rVV10 can choose the wrong magnetic order, or give one to a crystal that really has none.", "With a U, an order of the d orbitals can distort a crystal far more than it really does."], "structure": {"cell": {"a": 12.792, "b": 13.916, "c": 6.065, "beta": 97.38}, "sites": [["Tl", "2a", 0, 0, 0], ["Tl", "2b", 0, 0.2415, 0.5], ["Fe", "4c", 0.1905, 0.6966, 0.9885], ["Fe", "4c", 0.1939, 0.5296, 0.4711], ["Cl", "4c", 0.1007, 0.412, 0.2966], ["Cl", "4c", 0.1194, 0.8225, 0.8192], ["Cl", "4c", 0.1292, 0.0332, 0.482], ["Cl", "4c", 0.1327, 0.5588, 0.8258], ["Cl", "4c", 0.1363, 0.201, 0.9883], ["Cl", "4c", 0.1411, 0.6883, 0.3294]], "relaxed_in": "r²SCAN+U+rVV10 (U = 2.5 eV on Fe)", "starting_structure": "a calculated one from the Open Quantum Materials Database"}, "values": {"mean_charges_e": {"Tl": 0.8, "Fe": 1.46, "Cl": -0.62}, "charges_of_unlike_sites_e": {"Fe1": 1.6, "Fe2": 1.31, "Cl1": -0.66, "Cl2": -0.56, "Cl3": -0.69, "Cl4": -0.6, "Cl5": -0.6, "Cl6": -0.6}, "mean_basin_volumes_Å3": {"Tl": 32.7, "Fe": 12.5, "Cl": 32.9}}, "ground_state": {"method": "r²SCAN+U+rVV10", "program": "our DFT code", "energy_above_hull_meV_per_atom": 98, "magnetic_order": "antiferromagnetic"}, "notes_on_the_results": {"notes": ["The basins leave out 5% of the cell, where the density is under 0.001 electrons per bohr³.", "The remaining notes are on the crystal's structure and ground state.", "The crystal's relaxation began in space group C2/c with 18 atoms in the primitive cell, and didn't keep that symmetry."]}, "run_times": {"this_property": ["Our DFT code, r²SCAN+U+rVV10 single point with Bader charges (36 atoms, 40 k-points, spin-polarised): 3.0 min on 16 vCPUs (Intel Xeon)."]}}